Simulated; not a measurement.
{"formula": "Bi2SbSe3", "space_group": "P-3m1", "property": "electric field gradients and quadrupole couplings", "method": {"name": "r²SCAN+rVV10", "program": "dft", "known_error": "In our tests on 74 crystals, 83 quadrupole couplings of various elements lay typically 10% from the measured ones, and within 25% four times in five, though small ones can be far off."}, "notes": ["Spin–orbit coupling is left out, which can move the gradients at and beside Bi and Sb. In our tests it moved some heavy elements' by next to nothing, and Bi's in Bi₂Se₃ by over half."], "caution": "Some of these results are doubtful; see the notes after them.", "structure": {"cell": {"a": 4.172, "c": 23.536}, "sites": [["Bi", "2c", 0, 0, 0.1242], ["Bi", "2d", "1/3", "2/3", 0.2867], ["Sb", "2d", "1/3", "2/3", 0.5334], ["Se", "2c", 0, 0, 0.3527], ["Se", "2d", "1/3", "2/3", 0.059], ["Se", "2d", "1/3", "2/3", 0.794]], "relaxed_in": "r²SCAN+rVV10", "starting_structure": "a calculated one, made by putting other elements into a structure from the Materials Project or the Crystallography Open Database and relaxing it with the learned potential PET-OMat"}, "values": {"sites": null}, "ground_state": {"method": "r²SCAN+rVV10", "program": "dft", "energy_above_hull_meV_per_atom": 5, "magnetic_order": "none"}, "notes_on_the_results": {"notes": ["The gradients are for atoms at rest. Vzz is the tensor's principal value of largest size, in 10²¹ V/m², and η its asymmetry. C_Q is the size of eQVzz/h, for ²⁰⁹Bi, which has spin 9/2 and Q = −422 mb (arXiv:2503.19488). A site's number counts its element's sites in the structure's order. None is given as a value, since a gradient at Bi didn't settle.", "The gradient at Bi1 didn't settle, since its Vzz of about −0.80 changes by 0.27 on a coarser mesh of k-points.", "The gradient at Bi2 didn't settle, since its Vzz of about −0.42 changes by 0.22 on a coarser mesh of k-points.", "Vzz at other sites: Sb −6.63, Se1 −1.74, Se2 −4.52, Se3 +6.49.", "At another element's site that isn't called unsure, a coarser mesh of k-points may change the gradient by up to a quarter, or by 0.04 × 10²¹ V/m² where it is small.", "The remaining notes are on the crystal's structure and ground state.", "Spin–orbit coupling takes the ground state's density of states at the Fermi level from 0.04 to 0.10 per eV per atom."]}, "run_times": {"this_property": ["r²SCAN+rVV10 single point with electric field gradients, 2 runs (12 atoms, 800 eV cutoff): 34 s (288 k-points) and 50 s (576 k-points) on 16 vCPUs (AMD EPYC)."]}}